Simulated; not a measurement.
{"formula": "SrGaTaO5", "space_group": "C2/c", "property": "point defect", "of": {"defect": "interstitial H"}, "method": {"name": "HSE06 supercell at one k-point, with the atoms held where r²SCAN left them after a search in PBEsol, and corrected for its size", "program": "VASP 6.6.1, with our DFT code for the band gap and the permittivities, and pydefect 0.10.1 for the correction", "known_error": "Hydrogen's levels were 0.09 eV from measured ones on average in eight semiconductors, though in wide gaps it came out deep where a shallow state is also seen."}, "notes": ["Charges from +1 to −1 were calculated, in a supercell of 80 atoms whose images lie 10.5 Å apart. There, at one mean-value k-point, away from Γ, VASP relaxed eleven defect structures with PBEsol, and then, with r²SCAN, the best at each charge that the defect held. A relaxation stops, often at its first step in the second functional, once it is predicted to gain under 4 meV more in the first or 8 meV in the second, and that gain is counted. One that runs out of steps may have up to 50 meV left. The size correction (after Kumagai and Oba) uses a static permittivity of 13 to 38 by axis.", "Only its likeliest places were calculated, so a lower one may have been missed. Only the nearest neighbours are listed, so longer bonds may be left out.", "In such a compound of Ta, HSE06's gap may be too wide as well as too narrow, and the levels' depths err with it.", "The remaining notes are on the crystal's structure and ground state.", "In a wide-gap oxide of Ti, V, Nb, Ta, Mo or W, the gap in r²SCAN is typically 0 to 15% below the measured edge of absorption, by our tests."], "structure": {"cell": {"a": 6.912, "b": 9.239, "c": 7.482, "beta": 113.98}, "sites": [["Sr", "4e", 0, 0.3301, 0.25], ["Ga", "4e", 0, 0.6864, 0.25], ["Ta", "4a", 0, 0, 0], ["O", "4e", 0, 0.062, 0.25], ["O", "8f", 0.0961, 0.2008, 0.5999], ["O", "8f", 0.2003, 0.4402, 0.9129]], "relaxed_in": "r²SCAN", "starting_structure": "a calculated one from the Alexandria database"}, "values": {"host_band_gap_eV": 5.22, "stable_charges": [1, -1], "transition_levels": [{"charges": "+1/-1", "above_valence_band_eV": 4.37, "below_conduction_band_eV": 0.86}]}, "ground_state": {"method": "r²SCAN", "program": "our DFT code", "energy_above_hull_meV_per_atom": 0, "magnetic_order": "none"}, "notes_on_the_results": {"notes": ["VASP then ran HSE06 on three of the defect's structures and on the perfect cell, with the atoms held. Those are the states that were stable in r²SCAN or might become so, and the hybrid hasn't tested any other charge. The valence-band top is the perfect cell's highest level, moved by r²SCAN's step from its k-point to the true top, and the gap of 5.2 eV is HSE06's by our DFT code. These values leave out spin–orbit coupling, which narrows the ground state's gap by 0.05 eV.", "As the Fermi level rises through the gap, the defect's charge goes from +1 to −1. (+1/−1) lies 4.37 eV above the valence-band top and 0.86 eV below the conduction-band bottom. It takes more than one electron at once (negative U), and there the charge 0 lies 0.83 eV higher by a hydrogen-like estimate.", "Counting from the valence-band top, the study from r²SCAN's energies, in the same gap, has (+1/−1) at 4.23 eV.", "At a charge of +1, it has 1 O at 0.98 Å. At a charge of −1, it has 1 Ga at 1.62 Å and 1 Sr at 2.33 Å."]}, "run_times": {"this_property": ["Our DFT code, r²SCAN single point (16 atoms, 45 k-points): 3 s on 4 vCPUs (AMD EPYC 9R05).", "Our DFT code, HSE06 single point with band energies (16 atoms, 24 k-points, bands at 1 k-point): 41 s on 16 vCPUs (AMD EPYC).", "Our DFT code, r²SCAN single point with band energies (16 atoms, 100 k-points, bands at 4 k-points): 12 s on 4 vCPUs (Intel Xeon 6975P-C).", "Our DFT code, r²SCAN DFPT Γ-point phonons, permittivity and Born charges with their ground state (16 atoms, 45 k-points, further k-points of its own for the field's response): 27 s on 16 vCPUs (AMD EPYC).", "pydefect, finite-size charge corrections, 16 runs: 2 to 3 s each on 4 vCPUs, summing to 38 s.", "Its runs, timed or not, include those on the perfect crystal, and the semilocal search for the defect's structures."]}}